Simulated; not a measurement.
{"material": "Pt(111) on Ta₂O₅(111) (B-type pentoxide structure)", "family": "metal films on oxides and halides", "design": {"metal": "Pt(111)", "substrate": "Ta2O5(111)"}, "interface": "Pt(111) on Ta₂O₅(111) (B-type pentoxide structure)", "metal_structure": "fcc", "model": "A clean film on a clean face, at 0 K. It is strained to a common cell with at least six of its atoms to a layer, and never to a smaller one or a multiple of that, even where the two lattices match, so it usually meets the face at many different sites. The work of adhesion is the work to part them, or twice the metal's surface energy if that is less. The contact angle follows from it by the Young–Dupré equation.", "method": "r²SCAN+rVV10 with PAW at 450 eV, in the DFT code. The learned potential PET-MAD searched for the face's reconstruction and the film's placing, and DFT relaxed the lowest that it found, with the ceramic's lower half held and the film's outer layers rigid. There is no dipole correction. Each material's crystal and surface energy, and an insulator's band edges, were calculated once beforehand, and aren't among this design's timed runs.", "check_against_measurements": {"summary": "The work of adhesion was compared with published wetting, mostly read at second hand (Harding 1970, Ogino 1973, Li 1992, Gladkikh 2015, and others). Nearly all is of liquid drops, whose works were divided by 0.78, the median ratio of the liquids' measured tensions to the calculated surface energies. On 46 pairs, changes were 0.73 J/m² off, against 0.84 for predicting none, but changes of substrate alone were no better than predicting none, and Fe, Co and Ni on silica came out about 1 J/m² too low. So the least change is supported only for a change of metal. A single contact angle, fitted to all pairs, does better, at 0.60. Pairs that reacted in the laboratory were left out, though some are allowed here, such as Ti on MgO. The angle was not scored, and the height and the barrier are unchecked. Three pairs that were found later, on Y₂O₃ and BaTiO₃, were missed by 0.4 to 0.6 J/m², and leave those figures nearly as they are. Only 16 of the listed crystals were compared, so the rest are unchecked, as are films of Sb, Bi and compounds.", "properties": {"work of adhesion": {"bar": "missed, with an error in a change of 0.73 J/m² where at most 0.45 was allowed, and 73% of signs right where 80% were needed", "least_change_taken_as_resolved": "0.8 J/m²"}}, "failed": {"a work of adhesion's change between two substrates": "an error in a change of 0.68 J/m², against a bar of 0.45 and 0.60 for predicting no change"}}, "warnings": ["There is no Hubbard U, and no spin unless the metal is a magnet, so electrons that pass to the oxide's cations are poorly described."], "work_of_adhesion_J_per_m2": 1.02, "work_to_part_J_per_m2": 1.02, "work_to_part_before_sides_relax_J_per_m2": 1.83, "work_to_part_by_PET_MAD_J_per_m2": 0.55, "given_back_as_sides_relax_J_per_m2": {"film": 0.07, "ceramic": 0.74}, "contact_angle_degrees": 121, "metal_surface_energy_J_per_m2": 2.1, "ceramic_surface_energy_mean_of_both_faces_J_per_m2": 1.17, "first_layer_above_highest_ceramic_atom_angstrom": 1.95, "first_layer_to_nearest_ceramic_atom": {"Pt–O": {"least_angstrom": 2.01, "mean_angstrom": 2.73, "film_atoms": 15, "film_atoms_near_the_least": 5, "near_means_within_angstrom": 0.35}, "Pt–Ta": {"least_angstrom": 2.63, "mean_angstrom": 3.37, "film_atoms": 15, "film_atoms_near_the_least": 4, "near_means_within_angstrom": 0.35}}, "in_the_top_angstrom_of_a_cell_of_the_bare_face": "5 O and 2 Ta", "area_angstrom2": 100.1, "film_principal_strains": [0.0358, -0.0342], "angle_as_laid_between_film_shortest_in_plane_bond_and_face_shortest_repeat_degrees": 0.0, "k_mesh": [3, 3, 1], "electron_barrier_with_HSE06_edges_eV": 1.88, "ceramic_HSE06_gap_on_its_mesh_eV": 4.79, "barrier_range_over_the_middle_atoms_eV": 0.48, "barrier_definition": "The bulk's HSE06 conduction edge, lined up on the electrostatic potential at the slab's middle atoms, less the slab's r²SCAN+rVV10 Fermi level. The range is the span of those atoms' line-ups. That span is between single sites of a thin, relaxed slab, and isn't the mean's error. In 173 test designs the innermost atoms alone moved the mean by at most about 0.25 eV.", "bulk_HSE06_and_r2SCAN_edges_seconds_on_16_CPUs": 100, "crystals": ["Ta₂O₅ is indexed in C2/c, with a = 12.782 Å, b = 4.846 Å, c = 5.512 Å, β = 104.2°, as DFT relaxed it. It started from the Crystallography Open Database's entry 1528678, of Nb2O5, which PET-MAD relaxed first."], "structure_relaxed_by_PET_MAD": {"cell_angstrom": [[6.382, 7.325, 0.0], [-7.287, 7.325, 0.0], [0.0, 0.0, 29.204]], "elements": ["O", "O", "O", "O", "O", "O", "Ta", "Ta", "O", "O", "Ta", "Ta", "O", "O", "O", "O", "Ta", "Ta", "O", "O", "Ta", "Ta", "O", "O", "O", "O", "O", "O", "O", "O", "O", "O", "O", "O", "Ta", "Ta", "O", "O", "Ta", "Ta", "O", "O", "O", "O", "Ta", "Ta", "O", "O", "Ta", "Ta", "O", "O", "O", "O", "O", "O", "O", "O", "O", "O", "O", "O", "Ta", "Ta", "O", "O", "Ta", "Ta", "O", "O", "O", "O", "Ta", "Ta", "O", "O", "Ta", "Ta", "O", "O", "O", "O", "O", "O", "Pt", "Pt", "Pt", "Pt", "Pt", "Pt", "Pt", "Pt", "Pt", "Pt", "Pt", "Pt", "Pt", "Pt", "Pt", "Pt", "Pt", "Pt", "Pt", "Pt", "Pt", "Pt", "Pt", "Pt", "Pt", "Pt", "Pt", "Pt", "Pt", "Pt", "Pt", "Pt", "Pt", "Pt", "Pt", "Pt", "Pt", "Pt", "Pt", "Pt", "Pt", "Pt", "Pt", "Pt", "Pt", "Pt", "Pt", "Pt", "Pt", "Pt", "Pt", "Pt", "Pt", "Pt", "Pt", "Pt", "Pt", "Pt", "Pt", "Pt"], "positions_angstrom": [[-4.645, 8.37, 5.5], [2.19, 8.37, 5.5], [0.061, 6.979, 5.936], [-6.774, 6.979, 5.936], [0.587, 2.85, 6.247], [0.134, 10.175, 6.247], [-4.797, 9.995, 6.421], [2.038, 9.995, 6.421], [-2.813, 10.106, 6.409], [-2.36, 2.781, 6.409], [2.071, 6.576, 6.381], [-4.764, 6.576, 6.381], [2.413, 4.797, 5.952], [-4.421, 4.797, 5.952], [-1.481, 12.278, 7.202], [-1.029, 4.953, 7.202], [-1.327, 10.454, 7.468], [-0.874, 3.128, 7.468], [3.934, 6.97, 7.013], [-2.901, 6.97, 7.013], [5.79, 6.835, 7.433], [-1.045, 6.835, 7.433], [1.188, 6.394, 7.989], [-5.647, 6.394, 7.989], [-4.906, 9.376, 8.139], [1.929, 9.376, 8.139], [-0.65, 8.605, 8.318], [-0.198, 1.28, 8.318], [0.588, 3.772, 9.036], [0.135, 11.097, 9.036], [-2.442, 10.436, 9.109], [-1.99, 3.111, 9.109], [-1.509, 13.452, 9.492], [-1.056, 6.126, 9.492], [1.007, 5.528, 9.813], [0.554, 12.854, 9.813], [2.915, 5.445, 9.83], [-3.92, 5.445, 9.83], [1.219, 1.891, 9.84], [0.767, 9.217, 9.84], [-5.733, 7.46, 10.263], [1.102, 7.46, 10.263], [-2.856, 8.036, 10.404], [3.978, 8.036, 10.404], [4.339, 6.277, 10.805], [-2.494, 6.277, 10.8], [-4.654, 10.018, 10.819], [2.178, 9.998, 10.848], [-2.735, 9.968, 10.823], [-2.28, 2.647, 10.833], [-0.722, 9.407, 11.142], [-0.267, 2.089, 11.136], [0.662, 5.0, 11.554], [0.186, 12.34, 11.562], [-2.379, 11.713, 11.676], [-1.901, 4.395, 11.648], [5.694, 6.855, 12.326], [-1.13, 6.871, 12.281], [3.124, 6.248, 12.438], [-3.742, 6.273, 12.403], [-2.798, 9.138, 12.874], [4.085, 9.151, 12.916], [-0.797, 8.58, 13.221], [-0.281, 1.284, 13.195], [-5.638, 8.665, 13.165], [1.14, 8.508, 13.319], [-0.942, 12.302, 13.194], [-0.464, 4.987, 13.178], [-0.227, 3.216, 13.656], [-0.71, 10.507, 13.625], [-4.552, 11.075, 13.928], [2.262, 11.033, 13.788], [-4.176, 9.255, 14.143], [2.615, 9.235, 14.141], [0.944, 5.782, 14.163], [0.469, 12.977, 14.214], [2.912, 5.668, 14.146], [-3.912, 5.614, 14.083], [-2.417, 12.623, 14.496], [-2.008, 5.324, 14.297], [-1.254, 8.012, 14.87], [6.033, 8.004, 14.886], [-4.013, 7.425, 14.905], [3.212, 7.486, 14.929], [0.961, 7.605, 17.003], [-0.205, 5.116, 16.955], [4.892, 10.089, 16.896], [3.647, 7.623, 16.962], [-0.537, 10.026, 16.883], [-1.685, 7.567, 16.852], [-2.934, 5.091, 16.891], [2.195, 10.01, 16.686], [-2.045, 12.369, 16.697], [-3.335, 10.02, 16.693], [-4.508, 7.597, 16.907], [0.711, 12.392, 16.841], [2.495, 5.127, 16.941], [-6.037, 10.089, 16.854], [-0.904, 14.95, 16.823], [2.278, 8.491, 19.221], [1.085, 6.004, 19.231], [-0.137, 3.551, 19.221], [5.003, 8.446, 19.171], [0.769, 10.926, 19.152], [-0.454, 8.508, 19.224], [-1.672, 6.087, 19.154], [3.497, 10.922, 19.19], [-0.768, 13.364, 19.062], [-1.969, 10.958, 19.096], [-3.162, 8.489, 19.157], [1.977, 13.348, 19.168], [-3.469, 13.332, 19.191], [-4.677, 10.853, 19.194], [-5.902, 8.411, 19.107], [3.624, 9.317, 21.438], [2.408, 6.876, 21.438], [1.192, 4.434, 21.438], [-0.024, 1.992, 21.438], [2.106, 11.759, 21.438], [0.89, 9.317, 21.438], [-0.326, 6.876, 21.438], [-1.542, 4.434, 21.438], [0.588, 14.201, 21.438], [-0.628, 11.759, 21.438], [-1.844, 9.317, 21.438], [-3.06, 6.876, 21.438], [-2.146, 14.201, 21.438], [-3.362, 11.759, 21.438], [-4.578, 9.317, 21.438], [0.991, 7.689, 23.704], [-0.225, 5.248, 23.704], [4.941, 10.131, 23.704], [3.725, 7.689, 23.704], [-0.527, 10.131, 23.704], [-1.743, 7.689, 23.704], [-2.959, 5.248, 23.704], [2.207, 10.131, 23.704], [-2.045, 12.573, 23.704], [-3.261, 10.131, 23.704], [-4.477, 7.689, 23.704], [0.689, 12.573, 23.704], [2.509, 5.248, 23.704], [-5.995, 10.131, 23.704], [-0.829, 15.015, 23.704]]}, "structure_relaxed_by_DFT": {"cell_angstrom": [[6.382, 7.325, 0.0], [-7.287, 7.325, 0.0], [0.0, 0.0, 29.204]], "elements": ["O", "O", "O", "O", "O", "O", "Ta", "Ta", "O", "O", "Ta", "Ta", "O", "O", "O", "O", "Ta", "Ta", "O", "O", "Ta", "Ta", "O", "O", "O", "O", "O", "O", "O", "O", "O", "O", "O", "O", "Ta", "Ta", "O", "O", "Ta", "Ta", "O", "O", "O", "O", "Ta", "Ta", "O", "O", "Ta", "Ta", "O", "O", "O", "O", "O", "O", "O", "O", "O", "O", "O", "O", "Ta", "Ta", "O", "O", "Ta", "Ta", "O", "O", "O", "O", "Ta", "Ta", "O", "O", "Ta", "Ta", "O", "O", "O", "O", "O", "O", "Pt", "Pt", "Pt", "Pt", "Pt", "Pt", "Pt", "Pt", "Pt", "Pt", "Pt", "Pt", "Pt", "Pt", "Pt", "Pt", "Pt", "Pt", "Pt", "Pt", "Pt", "Pt", "Pt", "Pt", "Pt", "Pt", "Pt", "Pt", "Pt", "Pt", "Pt", "Pt", "Pt", "Pt", "Pt", "Pt", "Pt", "Pt", "Pt", "Pt", "Pt", "Pt", "Pt", "Pt", "Pt", "Pt", "Pt", "Pt", "Pt", "Pt", "Pt", "Pt", "Pt", "Pt", "Pt", "Pt", "Pt", "Pt", "Pt", "Pt"], "positions_angstrom": [[-4.645, 8.37, 5.5], [2.19, 8.37, 5.5], [0.061, 6.979, 5.936], [-6.774, 6.979, 5.936], [0.587, 2.85, 6.247], [0.134, 10.175, 6.247], [-4.797, 9.995, 6.421], [2.038, 9.995, 6.421], [-2.813, 10.106, 6.409], [-2.36, 2.781, 6.409], [2.071, 6.576, 6.381], [-4.764, 6.576, 6.381], [2.413, 4.797, 5.952], [-4.421, 4.797, 5.952], [-1.481, 12.278, 7.202], [-1.029, 4.953, 7.202], [-1.327, 10.454, 7.468], [-0.874, 3.128, 7.468], [3.934, 6.97, 7.013], [-2.901, 6.97, 7.013], [5.79, 6.835, 7.433], [-1.045, 6.835, 7.433], [1.188, 6.394, 7.989], [-5.647, 6.394, 7.989], [-4.906, 9.376, 8.139], [1.929, 9.376, 8.139], [-0.65, 8.605, 8.318], [-0.198, 1.28, 8.318], [0.588, 3.772, 9.036], [0.135, 11.097, 9.036], [-2.442, 10.436, 9.109], [-1.99, 3.111, 9.109], [-1.509, 13.452, 9.492], [-1.056, 6.126, 9.492], [1.007, 5.528, 9.813], [0.554, 12.854, 9.813], [2.915, 5.445, 9.83], [-3.92, 5.445, 9.83], [1.219, 1.891, 9.84], [0.767, 9.217, 9.84], [-5.733, 7.46, 10.263], [1.102, 7.46, 10.263], [-2.856, 8.036, 10.404], [3.978, 8.036, 10.404], [4.334, 6.279, 10.816], [-2.496, 6.279, 10.802], [-4.66, 10.031, 10.815], [2.172, 10.007, 10.844], [-2.742, 9.973, 10.829], [-2.285, 2.647, 10.842], [-0.718, 9.417, 11.129], [-0.264, 2.101, 11.12], [0.66, 5.003, 11.551], [0.195, 12.358, 11.569], [-2.37, 11.715, 11.663], [-1.902, 4.4, 11.637], [5.705, 6.859, 12.302], [-1.126, 6.871, 12.254], [3.112, 6.269, 12.415], [-3.752, 6.3, 12.389], [-2.791, 9.15, 12.844], [4.096, 9.172, 12.896], [-0.796, 8.58, 13.193], [-0.285, 1.285, 13.173], [-5.646, 8.68, 13.133], [1.134, 8.52, 13.31], [-0.936, 12.305, 13.198], [-0.461, 4.99, 13.173], [-0.225, 3.223, 13.653], [-0.718, 10.509, 13.618], [-4.569, 11.1, 13.862], [2.253, 11.061, 13.703], [-4.18, 9.291, 14.111], [2.6, 9.277, 14.129], [0.928, 5.81, 14.154], [0.463, 12.944, 14.276], [2.899, 5.684, 14.133], [-3.912, 5.627, 14.064], [-2.429, 12.641, 14.43], [-2.016, 5.337, 14.267], [-1.26, 7.981, 14.818], [6.045, 7.967, 14.842], [-4.054, 7.448, 14.855], [3.234, 7.516, 14.854], [0.959, 7.572, 16.949], [-0.227, 5.124, 16.907], [4.877, 10.098, 16.86], [3.653, 7.605, 16.898], [-0.572, 10.052, 16.836], [-1.701, 7.596, 16.812], [-2.97, 5.108, 16.821], [2.177, 9.989, 16.627], [-2.077, 12.387, 16.714], [-3.362, 10.008, 16.623], [-4.502, 7.566, 16.859], [0.677, 12.406, 16.767], [2.481, 5.122, 16.849], [-6.053, 10.082, 16.821], [-0.906, 14.979, 16.795], [2.288, 8.494, 19.147], [1.095, 5.997, 19.156], [-0.133, 3.543, 19.146], [5.015, 8.437, 19.11], [0.779, 10.915, 19.077], [-0.444, 8.487, 19.146], [-1.669, 6.051, 19.095], [3.49, 10.911, 19.112], [-0.753, 13.33, 19.019], [-1.978, 10.917, 19.046], [-3.154, 8.47, 19.089], [1.981, 13.34, 19.102], [-3.462, 13.319, 19.111], [-4.674, 10.852, 19.114], [-5.897, 8.41, 19.062], [3.635, 9.305, 21.35], [2.419, 6.863, 21.35], [1.203, 4.421, 21.35], [-0.013, 1.98, 21.35], [2.117, 11.747, 21.35], [0.901, 9.305, 21.35], [-0.315, 6.863, 21.35], [-1.531, 4.421, 21.35], [0.599, 14.188, 21.35], [-0.617, 11.747, 21.35], [-1.833, 9.305, 21.35], [-3.049, 6.863, 21.35], [-2.135, 14.188, 21.35], [-3.351, 11.747, 21.35], [-4.567, 9.305, 21.35], [1.001, 7.677, 23.617], [-0.215, 5.235, 23.617], [4.951, 10.119, 23.617], [3.735, 7.677, 23.617], [-0.516, 10.119, 23.617], [-1.732, 7.677, 23.617], [-2.948, 5.235, 23.617], [2.217, 10.119, 23.617], [-2.034, 12.561, 23.617], [-3.25, 10.119, 23.617], [-4.466, 7.677, 23.617], [0.7, 12.561, 23.617], [2.519, 5.235, 23.617], [-5.984, 10.119, 23.617], [-0.818, 15.002, 23.617]]}, "notes_on_the_results": {"warnings": ["Relaxed from where they part, the two sides would give 1.10 J/m². The work to part is less, since a side lies lower when it's relaxed as it was first made."]}, "run_times": ["search of a film's placings with PET-MAD (144 atoms): 173 s on 16 vCPUs (AMD EPYC).", "r²SCAN+rVV10 relaxation of a slab, 5 runs (60 to 144 atoms): 67 to 664 s each on 16 vCPUs (AMD EPYC, Intel Xeon).", "r²SCAN+rVV10 levels of a slab (144 atoms): 140 s on 16 vCPUs (AMD EPYC)."]}